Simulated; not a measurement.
{"formula": "Zr5Si4", "space_group": "P4_12_12", "property": "surface energy and work function", "of": {"face": "(1 0 0)", "termination": "Si, with half a plane of Zr at 0.37 Å and Zr2Si at 1.42 Å beneath it as cut"}, "method": {"name": "r²SCAN on a slab", "program": "dft", "known_error": "In our r²SCAN tests, work functions were 0.2 eV too low on average and up to 0.7 (37 faces of 16 crystals), and five elements' mean surface energies within 21% of measurement; compounds' are untested."}, "notes": ["The surface stress is rough: in our test on one face of a metal, it went from 0.8 to 1.9 N/m with the mesh and the thickness.", "The cut isn't flat, but goes round some atoms.", "The cut breaks 25.7 Zr–Si (2.64 to 3.16 Å), 23.6 Zr–Zr (3.07 to 3.75 Å) and 2.1 Si–Si (2.49 Å) bonds per nm², for the two new faces together.", "The slab is bare and stoichiometric. A learned potential (PET-OMat) chose its cut and starting positions, from which r²SCAN relaxed it. A reconstruction may have been missed, and no other thickness was tried."], "values": {"surface_energy_J_per_m2": 2.0, "work_function_eV": 3.96, "tensile_surface_stress_averaged_over_directions_N_per_m": 2.0, "outer_atoms_move_out_from_slab_middle_A": {"Si": -0.03}}, "structure": {"cell": {"a": 7.14, "c": 13.063}, "sites": [["Zr", "4a", 0.1758, 0.1758, 0], ["Zr", "8b", 0.0009, 0.6485, 0.714], ["Zr", "8b", 0.0012, 0.855, 0.1233], ["Si", "8b", 0.052, 0.3, 0.8116], ["Si", "8b", 0.1479, 0.7951, 0.9279]], "relaxed_in": "r²SCAN", "starting_structure": "a calculated one from the Materials Project", "slab": {"atoms": 72, "thickness_A": 14.3, "surface_cell": {"a": 7.14, "b": 13.06, "gamma": 90.0}}}, "ground_state": {"method": "r²SCAN", "program": "dft", "energy_above_hull_meV_per_atom": 0, "magnetic_order": "none"}, "run_times": {"this_property": ["The learned potential PET-OMat, first guess at the structure, which DFT may not use (36 atoms): 9 s on 4 vCPUs (Intel Xeon).", "The learned potential PET-OMat, screening and relaxations of candidate slabs, 5 runs: from 57 s (at most 112 atoms, 1 face) to 4.0 min (at most 200 atoms, 5 faces) on 16 vCPUs (AMD EPYC), summing to 11 min.", "r²SCAN relaxation in a fixed cell (72 atoms, 18 k-points, cell with vacuum, 5 steps): 7 s on one H100 GPU.", "r²SCAN relaxation in a fixed cell, 3 runs (cell with vacuum, 5 steps): from 65 s (36 atoms, 36 k-points) to 2.3 min (72 atoms, 18 k-points) on 16 vCPUs (AMD EPYC), summing to 5.3 min.", "r²SCAN single point, 5 runs: from 61 s (36 atoms, 64 k-points, cell with vacuum) to 2.6 min (72 atoms, 32 k-points, cell with vacuum) on 16 vCPUs (AMD EPYC), summing to 10 min.", "r²SCAN single point, 3 runs (36 atoms): from 2.6 min (320 k-points) to 6.7 min (352 k-points) on 4 vCPUs, summing to 13 min.", "Together these used 7.9 vCPU-hours and 7 s of an H100.", "These runs were for 4 cuts of its faces together."]}}